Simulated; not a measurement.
{"formula": "TiCoRhSi", "space_group": "F-43m", "property": "orbital make-up of the electronic states", "method": {"name": "r²SCAN, with Löwdin's projections of the states", "program": "our DFT code", "known_error": "In our tests on 61 crystals, our DFT code and VASP agreed within 0.05 eV on a centre and 1 point on a share nine times in ten, but another choice of orbitals often changes a share by 10 to 60% of itself, and typically moves a centre by 0.1 eV, or by 0.3 for an early metal's d and 0.7 for a metal's p."}, "notes": ["Our DFT code projects the states on free atoms' orbitals, made orthogonal by Löwdin's method, and our own script averages over energy, so counts and shares are approximate.", "A shell's centre is the mean energy of the middle 80% of its filled states, over all its element's atoms, and its marks are the means around their 10% and 90% points. Its count includes its share of the bonds, so a formally empty shell has one too.", "Energies are from the Fermi level, and states are counted down to −12 eV, or −17 for Ti 3d and Si 3p. A shell may have gaps between its marks, so its centre is a mean and needn't be a level. Weight in a distant band can pull a mark far out, and the centre too.", "Densities of states are of both spins, and are converged to about 5%, except beside narrow peaks and in dips. Those at the Fermi level are averaged over about 0.1 eV, so beside a steep edge they take in its tail.", "The rest of the states lies in shells that aren't named, such as most elements' outer s, or in no orbital, as between the atoms. Most metals' empty p shells aren't projected on, so their neighbours' counts and shares take in part of that weight.", "The remaining notes are on the crystal's structure and ground state.", "r²SCAN puts the magnetic metals Cr, Fe and Co too low in energy beside many of their compounds, so one that has been made can seem unstable, most of all where that element is among its competing phases.", "r²SCAN can give a metal moments that are too large, or that the real one lacks, and can choose the wrong order."], "caution": "The crystal's structure or ground state is in some doubt; see the notes after the results.", "structure": {"cell": {"a": 5.906}, "sites": [["Ti", "4a", 0, 0, 0], ["Co", "4c", 0.25, 0.25, 0.25], ["Rh", "4d", 0.75, 0.75, 0.75], ["Si", "4b", 0.5, 0.5, 0.5]], "relaxed_in": "r²SCAN", "starting_structure": "a calculated one from the Alexandria database"}, "values": {"filled_shells": {"Ti 3d": {"electrons_per_atom": 2.9, "centre_eV": -3.04, "lower_mark_eV": -6.2, "upper_mark_eV": -0.7}, "Co 3d": {"electrons_per_atom": 7.8, "centre_eV": -2.79, "lower_mark_eV": -4.8, "upper_mark_eV": -1.4}, "Rh 4d": {"electrons_per_atom": 8.3, "centre_eV": -4.04, "lower_mark_eV": -6.0, "upper_mark_eV": -2.1}, "Si 3p": {"electrons_per_atom": 3.2, "centre_eV": -4.75, "lower_mark_eV": -6.9, "upper_mark_eV": -1.5}}, "states_at_the_fermi_level_per_eV_per_atom": 0.11, "mean_states_per_eV_per_atom_in_ranges_from_the_fermi_level": {"−1.5 to 0 eV": 0.4, "−0.3 to 0 eV": 0.16, "0 to 0.3 eV": 0.12, "0 to 1.5 eV": 0.94}, "shares_at_the_fermi_level_percent": {"Ti 3d": 49, "Rh 4d": 21, "Co 3d": 12, "Si 3p": 8, "the rest": 9}, "states_at_the_fermi_level_per_eV_per_atom_of_its_element": {"Ti 3d": 0.23, "Co 3d": 0.055, "Rh 4d": 0.096, "Si 3p": 0.038}}, "ground_state": {"method": "r²SCAN", "program": "our DFT code", "energy_above_hull_meV_per_atom": 40, "magnetic_order": "ferromagnetic"}, "notes_on_the_results": {"notes": ["Within 1.5 eV of the Fermi level the density of states, per eV and atom and averaged over about 0.1 eV, is highest (1.64) at +1.45 eV. Within 1.5 eV of the Fermi level it is lowest (0.10) at +0.05 eV.", "The remaining notes are on the crystal's structure and ground state.", "The crystal's relaxation moved far from the starting structure.", "The crystal's relaxation began in space group I-4m2 with 4 atoms in the primitive cell, and ended within 0.03 Å of the higher symmetry of space group F-43m."]}, "run_times": {"this_property": ["Our DFT code, r²SCAN single point with density of states (4 atoms, 10×10×10 k-mesh, 19×19×19 k-mesh for the density of states, spin-polarised): 36 s on 4 vCPUs (Intel Xeon)."]}}